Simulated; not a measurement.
{"material": "amorphous SiO₂/largely crystalline HfO₂ with an oxide layer of 75% Te and 25% Zr", "family": "dipole layers between amorphous silica and largely crystalline hafnia", "design": {"dopant": "Te", "codopant": "Zr", "share": 25}, "added_cations_1e14_per_cm2": {"Te": 5.44, "Zr": 1.81}, "method": "Learned potentials made this structure. NEP89 quenched the two films, and PET-MAD relaxed them, and then, with every mass set to 25 u, melted the middle of the stack at 5000 K, held it at 3200 K for 4.5 ps, cooled it to 1400 K in 9 ps and then to 100 K, and relaxed it. r²SCAN at 500 eV (PAW, Γ point, dipole correction) then relaxed it for up to 12 steps, towards 0.12 eV/Å. Atoms tagged 0 stayed where the potentials put them, and those tagged 2 moved as one body. The undoped stacks' and crystalline oxides' values were calculated beforehand in the DFT code, with the same PAW files. A threshold shift is the vacuum step of a blank, which is the same stack with a layer of HfO₂, less this stack's.", "check_against_measurements": "This method missed its check: for six elements, differences between mean shifts were 0.32 V off, where 0.25 was allowed and predicting no change gives 0.44. That supports a large change's direction, and not its size. The other quantities are unchecked. No measured shift was compared for Te. No measured shift was compared for Zr.", "limits": "There is no silicon channel, gate metal or fixed charge, and the layer was put at the interface by hand. The potentials have no explicit long-range electrostatics. PET-MAD's energies favour large dipoles more than r²SCAN's do, so it probably exaggerates differences between layers. The slab's free faces can set its gap. The melt's height is fixed by an assumed volume for each oxide, which the added thickness mostly repeats.", "note": "This is one small glass. Its step scatters from glass to glass by 0.6 to 1.2 V, depending on the layer, so only the mean of many is a prediction. A state's shares are as the DFT code divides it among the atoms, and another division would give other shares.", "zero_of_the_shifts": "The blank only adds HfO₂ to HfO₂, which should shift nothing, yet its vacuum step lies 0.26 ± 0.05 V from that of the stack with no layer, for an unknown cause. So the zero of these shifts is unsure by about that much, and those from the blank were mostly more negative than the measured ones.", "threshold_shift_of_all_cells_V": {"mean": -0.697, "standard_error": 0.067, "cells": 126, "mean_from_the_stack_with_no_layer": -0.439}, "r2SCAN": {"vacuum_step_hafnia_less_silica_eV": -0.431, "slab_gap_eV": 3.387, "highest_filled_state_shares": {"Si": 0.0, "O": 0.75, "Hf": 0.06, "Te": 0.18, "Zr": 0.0}, "lowest_empty_state_shares": {"Si": 0.02, "O": 0.46, "Hf": 0.04, "Te": 0.46, "Zr": 0.01}, "threshold_shift_V": -0.19, "largest_force_left_eV_per_angstrom": 0.369, "dopants": {"Te": {"effective_coordination_number": 3.66, "oxygen_bond_angstrom": 1.962, "share_of_its_oxygens_on_Si": 0.45, "share_of_its_oxygens_on_Hf": 0.55}, "Zr": {"effective_coordination_number": 4.48, "oxygen_bond_angstrom": 2.019, "share_of_its_oxygens_on_Si": 0.7, "share_of_its_oxygens_on_Hf": 0.4}}, "Si_O_Si_bridges": 39, "oxygens_on_one_Si": 18, "O_O_bonds": 0}, "structure_from_the_learned_potentials": {"cell_angstrom": [10.5, 10.5, 30.0], "elements": "Si O O Si Si O O O O Si O O O Si O Si O Si O O O O Si O Si Si Si Si O O Si O O O Si Si Si Si O O O O Si O O O Si O O O O O O O O Si O O O O O O O O O Si O Si O Si O Si O O O Hf O O Hf O Hf Hf Hf O O Hf Hf O Hf O O O Hf O Hf O O O O O Hf Hf O O Hf O Hf O O O O O O Hf Hf O O Hf O O O O O Hf O Hf O O O Hf O Hf O O O Hf Hf O O Hf O O O O O O O O Te O O O O O Zr Te O O Te Zr O O O Te Te O Te O", "tags": "011110101110101011011100011100110011010010000101001111111101111000100001212211212121211222211211112122212211112111122122121122222212211212112121111111111111111111111111", "positions_angstrom": [[6.169, 8.598, 8.494], [1.353, 3.09, 13.408], [9.671, 3.164, 9.704], [0.381, 10.002, 10.108], [5.615, 2.591, 13.759], [3.147, 6.063, 6.734], [4.708, 6.338, 15.763], [7.966, 6.501, 5.991], [5.55, 8.087, 9.897], [9.916, 6.755, 11.791], [7.854, 4.526, 11.205], [3.481, 0.656, 8.154], [7.379, 8.81, 19.217], [1.668, 5.991, 7.425], [5.638, 5.914, 11.464], [1.436, 3.488, 6.125], [8.214, 8.845, 14.841], [8.767, 7.32, 14.788], [7.749, 8.847, 8.685], [10.344, 1.234, 14.186], [4.878, 1.408, 10.146], [1.943, 9.301, 9.94], [9.06, 3.06, 6.471], [9.16, 4.525, 7.116], [2.323, 1.757, 8.342], [9.329, 3.894, 11.126], [2.653, 3.19, 14.413], [1.942, 7.665, 10.191], [2.502, 4.258, 5.112], [5.231, 5.897, 5.334], [8.93, 7.962, 9.31], [10.229, 5.19, 11.447], [0.892, 1.212, 8.864], [1.892, 6.64, 8.904], [4.875, 7.332, 11.158], [10.213, 2.797, 13.735], [6.396, 6.218, 6.478], [3.835, 8.542, 13.678], [6.425, 4.864, 7.416], [9.197, 1.808, 7.504], [6.166, 3.718, 14.708], [5.918, 7.503, 7.334], [6.14, 3.351, 6.839], [2.119, 2.193, 6.79], [5.834, 2.175, 7.908], [2.824, 2.877, 9.358], [3.899, 4.96, 5.762], [4.91, 8.275, 12.496], [10.445, 3.09, 5.531], [4.702, 3.563, 6.09], [3.03, 7.19, 14.046], [9.48, 6.993, 13.333], [3.32, 7.153, 10.858], [9.578, 2.757, 12.246], [6.28, 2.75, 12.286], [3.596, 2.338, 10.698], [4.09, 3.73, 11.351], [9.465, 0.486, 9.916], [7.493, 2.953, 5.956], [0.309, 3.611, 19.465], [8.751, 7.41, 10.827], [10.277, 8.804, 9.202], [9.087, 10.18, 17.253], [9.209, 6.753, 8.322], [0.376, 6.528, 6.504], [5.028, 0.92, 8.573], [0.826, 7.422, 11.355], [9.854, 1.72, 8.987], [5.696, 10.062, 8.073], [9.309, 6.097, 6.874], [1.32, 4.409, 7.485], [3.161, 6.219, 15.341], [7.458, 10.179, 23.07], [2.22, 1.025, 20.917], [2.204, 2.443, 24.836], [5.708, 3.815, 23.36], [5.892, 1.029, 14.402], [9.549, 3.908, 14.659], [3.96, 6.398, 24.463], [2.292, 8.776, 21.234], [2.208, 3.813, 23.362], [5.684, 10.169, 19.59], [9.207, 9.065, 23.363], [5.738, 3.534, 21.238], [5.711, 5.253, 24.886], [7.493, 2.175, 20.808], [0.558, 7.565, 20.712], [7.457, 7.653, 22.879], [0.46, 6.4, 24.463], [0.455, 7.652, 22.878], [9.208, 7.694, 24.836], [5.727, 1.028, 21.071], [2.282, 10.136, 19.403], [5.71, 0.003, 24.886], [2.108, 4.539, 19.347], [2.82, 4.691, 14.913], [9.425, 6.293, 20.736], [9.225, 1.041, 20.941], [2.205, 7.693, 24.838], [0.703, 8.813, 19.217], [2.207, 9.064, 23.364], [7.46, 6.4, 24.462], [3.953, 7.652, 22.88], [4.102, 0.923, 19.166], [0.458, 1.15, 24.46], [0.458, 10.178, 23.072], [0.427, 2.131, 20.809], [5.72, 8.824, 21.186], [0.561, 1.025, 19.001], [2.154, 6.626, 16.526], [0.454, 2.402, 22.876], [4.722, 6.389, 18.614], [9.121, 3.571, 21.261], [9.122, 4.786, 19.428], [7.541, 7.446, 20.754], [9.208, 0.003, 24.886], [3.952, 2.402, 22.877], [5.833, 4.796, 19.564], [0.46, 4.929, 23.073], [2.209, 0.002, 24.887], [2.2, 3.552, 21.164], [5.705, 2.445, 24.832], [2.321, 6.308, 20.416], [4.025, 7.479, 20.676], [2.211, 5.252, 24.888], [3.958, 1.151, 24.461], [9.205, 2.445, 24.832], [3.958, 4.928, 23.073], [5.706, 7.694, 24.834], [9.208, 3.816, 23.36], [7.468, 6.12, 19.197], [7.459, 1.151, 24.459], [3.957, 10.178, 23.073], [7.466, 3.535, 19.314], [4.028, 3.809, 19.376], [5.708, 9.066, 23.362], [3.99, 2.223, 20.744], [7.454, 2.404, 22.876], [5.678, 6.269, 21.002], [7.913, 0.108, 15.831], [9.209, 5.253, 24.886], [3.995, 8.908, 19.228], [7.459, 4.93, 23.07], [9.119, 4.737, 17.331], [4.749, 9.016, 15.001], [2.357, 1.955, 15.42], [0.394, 10.176, 11.73], [7.422, 0.816, 19.168], [9.024, 10.111, 19.237], [9.979, 7.209, 15.961], [2.279, 0.181, 17.338], [8.026, 2.055, 15.96], [9.214, 8.717, 21.231], [2.807, 9.776, 13.536], [1.477, 0.64, 12.974], [0.357, 5.636, 16.609], [3.991, 2.623, 13.711], [0.537, 5.925, 18.513], [1.137, 1.687, 17.074], [7.815, 4.039, 15.821], [7.688, 6.181, 15.232], [2.097, 3.205, 17.702], [6.292, 4.785, 17.291], [4.618, 0.265, 15.738], [5.981, 6.639, 17.129], [2.592, 1.455, 11.564], [5.989, 4.101, 10.862], [6.094, 10.343, 16.858]]}, "structure_after_r2SCAN": {"cell_angstrom": [10.5, 10.5, 30.0], "elements": "Si O O Si Si O O O O Si O O O Si O Si O Si O O O O Si O Si Si Si Si O O Si O O O Si Si Si Si O O O O Si O O O Si O O O O O O O O Si O O O O O O O O O Si O Si O Si O Si O O O Hf O O Hf O Hf Hf Hf O O Hf Hf O Hf O O O Hf O Hf O O O O O Hf Hf O O Hf O Hf O O O O O O Hf Hf O O Hf O O O O O Hf O Hf O O O Hf O Hf O O O Hf Hf O O Hf O O O O O O O O Te O O O O O Zr Te O O Te Zr O O O Te Te O Te O", "tags": "011110101110101011011100011100110011010010000101001111111101111000100001212211212121211222211211112122212211112111122122121122222212211212112121111111111111111111111111", "positions_angstrom": [[6.169, 8.598, 8.494], [1.687, 3.084, 13.442], [9.705, 3.164, 9.698], [0.442, 10.042, 10.072], [6.102, 2.732, 13.602], [3.147, 6.063, 6.734], [5.318, 6.236, 15.755], [7.966, 6.501, 5.991], [5.595, 8.08, 9.886], [10.079, 6.766, 11.74], [8.053, 4.686, 11.188], [3.481, 0.656, 8.154], [8.301, 8.803, 19.196], [1.668, 5.991, 7.425], [5.75, 5.986, 11.541], [1.436, 3.488, 6.125], [9.089, 8.904, 14.82], [9.363, 7.317, 14.837], [7.749, 8.847, 8.685], [10.496, 1.323, 14.258], [4.962, 1.397, 10.13], [2.002, 9.324, 9.85], [9.06, 3.06, 6.471], [9.16, 4.525, 7.116], [2.323, 1.757, 8.342], [9.489, 3.966, 11.103], [3.106, 3.202, 14.324], [2.04, 7.702, 10.161], [2.502, 4.258, 5.112], [5.231, 5.897, 5.334], [8.967, 7.991, 9.301], [10.457, 5.241, 11.28], [0.892, 1.212, 8.864], [1.892, 6.64, 8.904], [4.959, 7.383, 11.188], [10.544, 2.912, 13.731], [6.396, 6.218, 6.478], [4.124, 8.663, 13.739], [6.425, 4.864, 7.416], [9.197, 1.808, 7.504], [6.814, 3.781, 14.551], [5.918, 7.503, 7.334], [6.14, 3.351, 6.839], [2.119, 2.193, 6.79], [5.834, 2.175, 7.908], [2.828, 2.833, 9.404], [3.899, 4.96, 5.762], [5.065, 8.405, 12.445], [10.445, 3.09, 5.531], [4.702, 3.563, 6.09], [3.525, 7.238, 14.192], [9.748, 6.858, 13.316], [3.412, 7.182, 10.841], [9.843, 2.887, 12.271], [6.564, 2.878, 12.056], [3.756, 2.386, 10.686], [4.297, 3.814, 11.185], [9.482, 0.494, 9.929], [7.493, 2.953, 5.956], [1.231, 3.581, 19.426], [8.878, 7.447, 10.835], [10.304, 8.85, 9.163], [10.008, 10.4, 17.182], [9.209, 6.753, 8.322], [0.376, 6.528, 6.504], [5.028, 0.92, 8.573], [0.944, 7.527, 11.346], [9.854, 1.72, 8.987], [5.696, 10.062, 8.073], [9.309, 6.097, 6.874], [1.32, 4.409, 7.485], [3.744, 6.175, 15.384], [8.406, 10.154, 23.076], [3.167, 0.998, 20.948], [3.152, 2.419, 24.841], [6.656, 3.79, 23.366], [6.416, 1.16, 14.117], [9.99, 4.069, 14.65], [4.908, 6.374, 24.469], [3.236, 8.757, 21.237], [3.155, 3.789, 23.368], [6.602, 10.148, 19.655], [10.155, 9.04, 23.368], [6.667, 3.517, 21.244], [6.658, 5.229, 24.892], [8.41, 2.169, 20.803], [1.467, 7.576, 20.709], [8.404, 7.628, 22.884], [1.408, 6.376, 24.469], [1.403, 7.628, 22.884], [10.155, 7.67, 24.842], [6.662, 1.01, 21.116], [3.228, 10.127, 19.401], [6.657, -0.021, 24.891], [3.019, 4.535, 19.312], [3.269, 4.709, 14.846], [10.337, 6.282, 20.766], [10.149, 1.016, 20.844], [3.152, 7.669, 24.844], [1.704, 8.786, 19.199], [3.155, 9.04, 23.37], [8.407, 6.375, 24.468], [4.9, 7.628, 22.885], [5.054, 0.911, 19.184], [1.406, 1.126, 24.466], [1.405, 10.153, 23.078], [1.368, 2.123, 20.807], [6.66, 8.793, 21.2], [1.571, 1.026, 19.025], [2.838, 6.495, 16.665], [1.402, 2.377, 22.882], [5.446, 6.34, 18.694], [10.054, 3.542, 21.248], [10.013, 4.782, 19.445], [8.468, 7.436, 20.767], [10.155, -0.022, 24.892], [4.899, 2.377, 22.882], [6.713, 4.801, 19.597], [1.407, 4.904, 23.079], [3.156, -0.022, 24.892], [3.107, 3.54, 21.142], [6.653, 2.42, 24.837], [3.174, 6.289, 20.384], [4.914, 7.448, 20.668], [3.158, 5.227, 24.893], [4.906, 1.126, 24.467], [10.153, 2.42, 24.838], [4.906, 4.904, 23.078], [6.653, 7.67, 24.84], [10.156, 3.791, 23.366], [8.354, 6.094, 19.253], [8.406, 1.127, 24.465], [4.905, 10.153, 23.078], [8.343, 3.518, 19.306], [4.92, 3.776, 19.399], [6.655, 9.041, 23.367], [4.909, 2.203, 20.76], [8.401, 2.38, 22.881], [6.568, 6.258, 21.026], [8.99, 0.268, 15.624], [10.157, 5.229, 24.892], [4.95, 8.889, 19.224], [8.406, 4.906, 23.076], [9.804, 4.707, 17.321], [5.092, 9.288, 14.923], [2.898, 1.865, 15.228], [0.589, 10.335, 11.676], [8.307, 0.792, 19.15], [9.885, 10.117, 19.164], [10.672, 7.071, 15.854], [3.211, 0.232, 17.311], [8.474, 2.137, 16.044], [10.144, 8.726, 21.206], [2.909, 9.692, 13.53], [1.726, 0.639, 12.996], [1.014, 5.525, 16.612], [4.488, 2.846, 13.598], [1.209, 5.877, 18.5], [2.02, 1.691, 17.136], [8.329, 4.06, 15.887], [8.179, 6.363, 15.448], [3.043, 3.211, 17.616], [6.96, 4.858, 17.336], [5.524, 0.461, 15.708], [6.569, 6.689, 17.094], [2.883, 1.504, 11.692], [6.188, 4.276, 10.759], [7.077, 10.245, 16.44]]}, "run_times": ["melt and quench of 2 cells with the learned potential PET-MAD, 64 runs (168 atoms): 2,189 to 7,628 s each on 4 vCPUs (AMD EPYC, Intel Xeon).", "r²SCAN relaxation, 128 runs (168 atoms): 124 to 956 s each on 16 vCPUs (AMD EPYC, Intel Xeon).", "HSE06 single point, 3 runs (168 atoms): 392 to 545 s each on 16 vCPUs (AMD EPYC)."]}